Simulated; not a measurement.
{"formula": "Sc6P2Te3S", "space_group": "C2/m", "property": "orbital make-up of the electronic states", "method": {"name": "r²SCAN, with Löwdin's projections of the states", "program": "our DFT code", "known_error": "In our tests on 61 crystals, our DFT code and VASP agreed within 0.05 eV on a centre and 1 point on a share nine times in ten, but another choice of orbitals often changes a share by 10 to 60% of itself, and typically moves a centre by 0.1 eV, or by 0.3 for an early metal's d and 0.7 for a metal's p."}, "notes": ["Our DFT code projects the states on free atoms' orbitals, made orthogonal by Löwdin's method, and our own script averages over energy, so counts and shares are approximate.", "A shell's centre is the mean energy of the middle 80% of its filled states, over all its element's atoms, and its marks are the means around their 10% and 90% points. Its count includes its share of the bonds, so a formally empty shell has one too.", "Energies are from the Fermi level, and states are counted down to −17 eV. A shell may have gaps between its marks, so its centre is a mean and needn't be a level. Weight in a distant band can pull a mark far out, and the centre too.", "Densities of states are of both spins, and are converged to about 5%, except beside narrow peaks and in dips. Those at the Fermi level are averaged over about 0.1 eV, so beside a steep edge they take in its tail.", "The rest of the states lies in shells that aren't named, such as most elements' outer s, or in no orbital, as between the atoms. Most metals' empty p shells aren't projected on, so their neighbours' counts and shares take in part of that weight.", "The d shell of Sc is wide enough to take in part of the neighbours' states, so its weight in the filled states and at the Fermi level can be too high.", "These states are calculated without spin–orbit coupling, which would split Te 5p."], "structure": {"cell": {"a": 17.365, "b": 3.895, "c": 8, "beta": 105.56}, "sites": [["Sc", "4i", 0.1585, 0, 0.6118], ["Sc", "4i", 0.177, 0, 0.0583], ["Sc", "4i", 0.4882, 0, 0.2732], ["P", "4i", 0.3334, 0, 0.1671], ["Te", "2a", 0, 0, 0], ["Te", "4i", 0.3346, 0, 0.6656], ["S", "2c", 0, 0, 0.5]], "relaxed_in": "r²SCAN", "starting_structure": "a calculated one from the Alexandria database"}, "values": {"filled_shells": {"Sc 3d": {"electrons_per_atom": 1.9, "centre_eV": -2.94, "lower_mark_eV": null, "upper_mark_eV": -0.3}, "P 3p": {"electrons_per_atom": 4.1, "centre_eV": -3.61, "lower_mark_eV": -5.2, "upper_mark_eV": -2.7}, "Te 5s": {"electrons_per_atom": 1.7, "centre_eV": -12.3, "lower_mark_eV": -12.9, "upper_mark_eV": -11.1}, "Te 5p": {"electrons_per_atom": 4.7, "centre_eV": -3.89, "lower_mark_eV": -5.6, "upper_mark_eV": -2.3}, "S 3p": {"electrons_per_atom": 4.8, "centre_eV": -5.53, "lower_mark_eV": -6.3, "upper_mark_eV": -4.1}}, "states_at_the_fermi_level_per_eV_per_atom": 0.48, "mean_states_per_eV_per_atom_in_ranges_from_the_fermi_level": {"−1.5 to 0 eV": 0.23, "−0.3 to 0 eV": 0.43, "0 to 0.3 eV": 0.44, "0 to 1.5 eV": 0.81}, "shares_at_the_fermi_level_percent": {"Sc 3d": 86, "Te 5p": 5, "P 3p": 2, "S 3p": 1, "the rest": 7}, "states_at_the_fermi_level_per_eV_per_atom_of_its_element": {"Sc 3d": 0.82, "P 3p": 0.057, "Te 5s": 0.006, "Te 5p": 0.087, "S 3p": 0.034}}, "ground_state": {"method": "r²SCAN", "program": "our DFT code", "energy_above_hull_meV_per_atom": 37, "magnetic_order": "none"}, "notes_on_the_results": {"notes": ["Part of Sc 3d lies far down, among the s bands, which pull its lower mark down to −7.9 eV, so that isn't given as a value.", "Within 1.5 eV of the Fermi level the density of states, per eV and atom and averaged over about 0.1 eV, is highest (1.72) at the upper end of that range. Within 1.5 eV of the Fermi level it is lowest (0.052) at −1.40 eV."]}, "run_times": {"this_property": ["Our DFT code, r²SCAN single point with density of states (12 atoms, 405 k-points, 2,601-point k-mesh for the density of states): 87 s on 16 vCPUs (AMD EPYC)."]}}